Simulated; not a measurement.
{"material": "Ca₀.₅Pb₀.₅HfO₃/Sr₀.₅Pb₀.₅SnO₃ on Ca₀.₅Pb₀.₅HfO₃(001)", "family": "junctions of perovskite oxides", "design": {"substrate": "Ca0.5Pb0.5HfO3", "face": "001", "first": "Ca0.5Pb0.5HfO3", "second": "Sr0.5Pb0.5SnO3"}, "junction": "Ca₀.₅Pb₀.₅HfO₃/Sr₀.₅Pb₀.₅SnO₃ on Ca₀.₅Pb₀.₅HfO₃(001)", "structure": "perovskite", "substrate": "Ca₀.₅Pb₀.₅HfO₃", "face": "(001)", "method": {"program": "dft", "version": "0.2.0 for most permittivities and relaxations of superlattices", "settings": "PAW at 520 eV. Each layer is relaxed in r²SCAN as a strained bulk crystal. Its band edges are those of a dielectric-dependent hybrid, which is PBE0 with its share of exact exchange set once to the inverse of the layer's electronic permittivity in r²SCAN. r²SCAN adds the shifts from a finer k-mesh and from spin–orbit coupling. The potentials at the atoms of an r²SCAN superlattice line up the two layers, whose middles are held while the interfaces relax, and the barriers are the mean of its two interfaces'."}, "check_against_measurements": {"summary": "The barrier for holes was compared with five measured junctions (Schafranek et al., 2011; Treske et al., 2015; Baniecki et al., 2017; Kim et al., 2019; Hoffmann et al., 2026), which are too few for a verdict. Two of the five are photoemission values that their authors think 0.3 and 0.4 eV too small, and two more junctions were left out since laboratories disagree. Its mean error was 0.58 eV in a value, more than the measured values' mean size of 0.34 eV, and 0.43 eV in a change between two junctions, which beats predicting no change (0.73 eV) only through one of the five. Two barriers calculated as 1.1 eV were measured as 0.16 and 0.30 eV, and one calculated as −0.54 eV as 0.15 eV. HSE06, which hadn't been chosen beforehand, did better on the same five, with 0.37 eV in a value and 0.16 eV in a change. The barrier for electrons did worse than predicting no change, with a mean error of 1.2 eV on six junctions, whose values were derived from valence offsets and gaps, or from tunnelling fits that their authors call underestimates (Kim et al., 2017 and 2019; Cho et al., 2021). Alloys and the gaps are unchecked.", "properties": {"barrier for holes": {"bar": "missed, with too few cases, an error in a change of 0.43 eV, against a bar of 0.35 and 0.73 for predicting no change, and an error in a value of 0.58 eV, against a bar of 0.17", "least_change_taken_as_resolved": "0.75 eV"}}, "failed": {"barrier for electrons": "an error in a change of 0.83 eV, against a bar of 0.13 and 0.27 for predicting no change"}}, "warnings": "An alloy is one small ordered cell, the interfaces are undoped, and the atoms don't vibrate. Whether a layer could be grown, or would relax its strain, separate or take another structure, is untested. Each bulk layer keeps a centre of inversion, so a ferroelectric is calculated unpolarised. The superlattice's free planes can polarise. In five junctions with a titanate, barring their moves in the plane changed the r²SCAN line-up by up to 0.05 eV. Relaxed in the DFT code's r²SCAN, eleven alloys' lattice constants lay from 0.1% below to 0.8% above the interpolated ones, so an alloy's strains can be out by that much. Two B cations in equal amounts are in rock-salt order, whose gap may be far from a random alloy's. The layers share an AO plane at one interface and a BO₂ plane at the other, and the barriers are the mean of the two. Those planes leave no charge even where the cations' valences differ, so any electron gas is left out.", "definitions": "The barrier for electrons is the second layer's conduction edge less the first's, and that for holes is the first's valence edge less the second's. Of the four methods, the last is the result, and the only one that the check against measurements speaks of. The substrate only sets the lattice in the plane. Strain is positive under tension, against a lattice that in an alloy is interpolated linearly between calculated ones.", "barriers_from_the_first_layer_into_the_second_eV": {"r²SCAN": {"electrons": -1.931, "holes": 0.413}, "HSE06": {"electrons": -1.998, "holes": 0.549}, "dielectric-dependent hybrid": {"electrons": -1.991, "holes": 0.566}, "that hybrid with spin–orbit coupling": {"electrons": -1.641, "holes": 0.569}}, "calculated_alignment": "staggered (type II)", "layers": [{"material": "Ca₀.₅Pb₀.₅HfO₃", "is_an_ordered_model_of_an_alloy": true, "strains_along_the_cell_vectors_in_the_plane_percent": [0.0, 0.0], "principal_strains_in_the_plane_percent": [0.0, 0.0], "strain_along_the_growth_percent": 0.07, "mean_bonds_A": {"Hf–O": 2.086}, "mean_B_O_B_angles_degrees": {"in the plane": 152.7, "across the plane": 151.8}, "electronic_permittivity_r2scan": 4.85, "share_of_exact_exchange": 0.206, "orbitals_of_the_edges_r2scan": {"valence": {"O 2p": 0.745, "Pb 6s": 0.245}, "conduction": {"O 2s": 0.113, "O 2p": 0.12, "Hf 5s": 0.006, "Hf 6s": 0.02, "Hf 5d": 0.13, "Ca 4s": 0.089, "Pb 6p": 0.516}}, "gap_eV": {"r²SCAN": 3.768, "HSE06": 4.374, "dielectric-dependent hybrid": 4.755, "that hybrid with spin–orbit coupling": 4.387}, "structure_before_relaxing_A": {"symbols": ["O", "O", "O", "O", "O", "O", "O", "O", "O", "O", "O", "O", "Hf", "Hf", "Hf", "Hf", "Ca", "Pb", "Ca", "Pb"], "cell": [[5.727, 0.0, 0.0], [0.0, 5.727, 0.0], [0.0, 0.0, 8.1]], "positions": [[1.288575, 1.574925, -0.20248], [4.152075, 1.288575, 0.20248], [1.574925, 4.438425, -0.20248], [4.438425, 4.152075, 0.20248], [0.286378, 0.0, 2.025], [2.577122, 2.8635, 2.025], [1.288575, 1.574925, 4.25248], [4.152075, 1.288575, 3.84752], [1.574925, 4.438425, 4.25248], [4.438425, 4.152075, 3.84752], [-0.286378, 0.0, 6.075], [3.149878, 2.8635, 6.075], [0.0, 0.0, 0.0], [2.8635, 2.8635, 0.0], [0.0, 0.0, 4.05], [2.8635, 2.8635, 4.05], [2.8635, 0.0, 2.025], [0.0, 2.8635, 2.025], [2.8635, 0.0, 6.075], [0.0, 2.8635, 6.075]]}, "structure_after_relaxing_A": {"symbols": ["O", "O", "O", "O", "O", "O", "O", "O", "O", "O", "O", "O", "Hf", "Hf", "Hf", "Hf", "Ca", "Pb", "Ca", "Pb"], "cell": [[5.727, 0.0, 0.0], [0.0, 5.727, 0.0], [0.0, 0.0, 8.10531]], "positions": [[1.229906, 1.63272, 7.772751], [4.029849, 1.17041, 0.399396], [1.697151, 4.55659, 7.705914], [4.497094, 4.09428, 0.332559], [0.53761, 0.003711, 2.026328], [2.443192, 3.094659, 2.026328], [1.229906, 1.63272, 4.385214], [4.029849, 1.17041, 3.653259], [1.697151, 4.55659, 4.452052], [4.497094, 4.09428, 3.720096], [5.18939, -0.003711, 6.078983], [3.283808, 2.632341, 6.078983], [-0.0, -0.0, 0.0], [2.8635, 2.8635, 0.0], [-0.0, -0.0, 4.052655], [2.8635, 2.8635, 4.052655], [2.904306, -0.213137, 2.026328], [-0.057579, 2.742877, 2.026328], [2.822694, 0.213137, 6.078983], [0.057579, 2.984123, 6.078983]]}}, {"material": "Sr₀.₅Pb₀.₅SnO₃", "is_an_ordered_model_of_an_alloy": true, "strains_along_the_cell_vectors_in_the_plane_percent": [-0.24, -0.24], "principal_strains_in_the_plane_percent": [-0.24, -0.24], "strain_along_the_growth_percent": 0.19, "mean_bonds_A": {"Sn–O": 2.063}, "mean_B_O_B_angles_degrees": {"in the plane": 158.8, "across the plane": 159.2}, "electronic_permittivity_r2scan": 4.73, "share_of_exact_exchange": 0.212, "orbitals_of_the_edges_r2scan": {"valence": {"O 2s": 0.005, "O 2p": 0.746, "Sn 5p": 0.009, "Pb 6s": 0.236}, "conduction": {"O 2s": 0.148, "O 2p": 0.261, "Sn 5s": 0.531, "Sr 5s": 0.016, "Pb 6s": 0.041}}, "gap_eV": {"r²SCAN": 2.249, "HSE06": 2.925, "dielectric-dependent hybrid": 3.329, "that hybrid with spin–orbit coupling": 3.316}, "structure_before_relaxing_A": {"symbols": ["O", "O", "O", "O", "O", "O", "O", "O", "O", "O", "O", "O", "Sn", "Sn", "Sn", "Sn", "Sr", "Pb", "Sr", "Pb"], "cell": [[5.727, 0.0, 0.0], [0.0, 5.727, 0.0], [0.0, 0.0, 8.130903]], "positions": [[1.288575, 1.574925, -0.203273], [4.152075, 1.288575, 0.203273], [1.574925, 4.438425, -0.203273], [4.438425, 4.152075, 0.203273], [0.28635, 0.0, 2.032726], [2.57715, 2.8635, 2.032726], [1.288575, 1.574925, 4.268724], [4.152075, 1.288575, 3.862179], [1.574925, 4.438425, 4.268724], [4.438425, 4.152075, 3.862179], [-0.28635, 0.0, 6.098177], [3.14985, 2.8635, 6.098177], [0.0, 0.0, 0.0], [2.8635, 2.8635, 0.0], [0.0, 0.0, 4.065451], [2.8635, 2.8635, 4.065451], [2.8635, 0.0, 2.032726], [0.0, 2.8635, 2.032726], [2.8635, 0.0, 6.098177], [0.0, 2.8635, 6.098177]]}, "structure_after_relaxing_A": {"symbols": ["O", "O", "O", "O", "O", "O", "O", "O", "O", "O", "O", "O", "Sn", "Sn", "Sn", "Sn", "Sr", "Pb", "Sr", "Pb"], "cell": [[5.727, 0.0, 0.0], [0.0, 5.727, 0.0], [0.0, 0.0, 8.134151]], "positions": [[1.27342, 1.589113, 7.824354], [4.091258, 1.231982, 0.245348], [1.635742, 4.495018, 7.888803], [4.45358, 4.137887, 0.309797], [0.369964, 0.068197, 2.033538], [2.495102, 2.903986, 2.033538], [1.27342, 1.589113, 4.376873], [4.091258, 1.231982, 3.821728], [1.635742, 4.495018, 4.312423], [4.45358, 4.137887, 3.757278], [5.357036, -0.068197, 6.100613], [3.231898, 2.823014, 6.100613], [0.0, -0.0, 0.0], [2.8635, 2.8635, 0.0], [0.0, -0.0, 4.067076], [2.8635, 2.8635, 4.067076], [2.89037, -0.13321, 2.033538], [-0.034282, 2.764177, 2.033538], [2.83663, 0.13321, 6.100613], [0.034282, 2.962823, 6.100613]]}}], "superlattice": {"thicknesses_A": {"Ca₀.₅Pb₀.₅HfO₃": 22.3, "Sr₀.₅Pb₀.₅SnO₃": 26.4}, "atoms_held": [1, 3, 6, 8, 11, 14, 17, 20, 23, 26, 29, 31, 34, 36, 39, 42, 45, 48, 51, 53, 56, 59, 63, 66, 70, 73, 76, 79, 82, 85, 89, 92, 95, 98, 102, 105, 108, 111, 115, 118], "structure_before_relaxing_A": {"symbols": ["O", "O", "O", "O", "O", "O", "O", "O", "O", "O", "O", "O", "O", "O", "O", "O", "O", "O", "O", "O", "O", "O", "O", "O", "O", "O", "O", "O", "O", "O", "O", "O", "O", "Hf", "Hf", "Hf", "Hf", "Hf", "Hf", "Hf", "Hf", "Hf", "Hf", "Hf", "Ca", "Ca", "Ca", "Pb", "Pb", "Pb", "Ca", "Ca", "Pb", "Pb", "Pb", "O", "O", "O", "O", "O", "O", "O", "O", "O", "O", "O", "O", "O", "O", "O", "O", "O", "O", "O", "O", "O", "O", "O", "O", "O", "O", "O", "O", "O", "O", "O", "O", "O", "O", "O", "O", "O", "O", "O", "Sn", "Sn", "Sn", "Sn", "Sn", "Sn", "Sn", "Sn", "Sn", "Sn", "Sn", "Sn", "Sn", "Sr", "Sr", "Sr", "Pb", "Pb", "Pb", "Sr", "Sr", "Sr", "Sr", "Pb", "Pb", "Pb"], "cell": [[5.727, 0.0, 0.0], [0.0, 5.727, 0.0], [0.0, 0.0, 48.725593]], "positions": [[1.229906, 1.63272, 48.393034], [1.229906, 1.63272, 7.772751], [1.229906, 1.63272, 15.878061], [4.029849, 1.17041, 8.504706], [4.029849, 1.17041, 16.610016], [1.697151, 4.55659, 48.326197], [1.697151, 4.55659, 7.705914], [1.697151, 4.55659, 15.811224], [4.497094, 4.09428, 8.437869], [4.497094, 4.09428, 16.543179], [0.53761, 0.003711, 2.026328], [0.53761, 0.003711, 10.131638], [0.53761, 0.003711, 18.236948], [2.443192, 3.094659, 2.026328], [2.443192, 3.094659, 10.131638], [2.443192, 3.094659, 18.236948], [1.229906, 1.63272, 4.385214], [1.229906, 1.63272, 12.490524], [1.229906, 1.63272, 20.595834], [4.029849, 1.17041, 3.653259], [4.029849, 1.17041, 11.758569], [4.029849, 1.17041, 19.863879], [1.697151, 4.55659, 4.452052], [1.697151, 4.55659, 12.557362], [1.697151, 4.55659, 20.662672], [4.497094, 4.09428, 3.720096], [4.497094, 4.09428, 11.825406], [4.497094, 4.09428, 19.930716], [5.18939, 5.723289, 6.078983], [5.18939, 5.723289, 14.184293], [3.283808, 2.632341, 6.078983], [3.283808, 2.632341, 14.184293], [3.283808, 2.632341, 22.289603], [0.0, 0.0, -0.0], [0.0, 0.0, 8.10531], [0.0, 0.0, 16.21062], [2.8635, 2.8635, 8.10531], [2.8635, 2.8635, 16.21062], [0.0, 0.0, 4.052655], [0.0, 0.0, 12.157965], [0.0, 0.0, 20.263275], [2.8635, 2.8635, 4.052655], [2.8635, 2.8635, 12.157965], [2.8635, 2.8635, 20.263275], [2.904306, 5.513863, 2.026328], [2.904306, 5.513863, 10.131638], [2.904306, 5.513863, 18.236948], [5.669421, 2.742877, 2.026328], [5.669421, 2.742877, 10.131638], [5.669421, 2.742877, 18.236948], [2.822694, 0.213137, 6.078983], [2.822694, 0.213137, 14.184293], [0.057579, 2.984123, 6.078983], [0.057579, 2.984123, 14.184293], [0.057579, 2.984123, 22.289603], [1.27342, 1.589113, 24.013343], [1.27342, 1.589113, 32.147494], [1.27342, 1.589113, 40.281645], [4.091258, 1.231982, 24.568488], [4.091258, 1.231982, 32.702639], [4.091258, 1.231982, 40.83679], [4.091258, 1.231982, 0.245348], [1.635742, 4.495018, 24.077792], [1.635742, 4.495018, 32.211943], [1.635742, 4.495018, 40.346094], [4.45358, 4.137887, 24.632937], [4.45358, 4.137887, 32.767088], [4.45358, 4.137887, 40.901239], [4.45358, 4.137887, 0.309797], [0.369964, 0.068197, 26.356678], [0.369964, 0.068197, 34.490829], [0.369964, 0.068197, 42.62498], [2.495102, 2.903986, 26.356678], [2.495102, 2.903986, 34.490829], [2.495102, 2.903986, 42.62498], [1.27342, 1.589113, 28.700013], [1.27342, 1.589113, 36.834164], [1.27342, 1.589113, 44.968315], [4.091258, 1.231982, 28.144868], [4.091258, 1.231982, 36.279019], [4.091258, 1.231982, 44.41317], [1.635742, 4.495018, 28.635563], [1.635742, 4.495018, 36.769714], [1.635742, 4.495018, 44.903865], [4.45358, 4.137887, 28.080418], [4.45358, 4.137887, 36.214569], [4.45358, 4.137887, 44.34872], [5.357036, 5.658803, 22.289602], [5.357036, 5.658803, 30.423753], [5.357036, 5.658803, 38.557904], [5.357036, 5.658803, 46.692055], [3.231898, 2.823014, 30.423753], [3.231898, 2.823014, 38.557904], [3.231898, 2.823014, 46.692055], [0.0, 0.0, 24.32314], [0.0, 0.0, 32.457291], [0.0, 0.0, 40.591442], [2.8635, 2.8635, 24.32314], [2.8635, 2.8635, 32.457291], [2.8635, 2.8635, 40.591442], [2.8635, 2.8635, -0.0], [0.0, 0.0, 28.390216], [0.0, 0.0, 36.524367], [0.0, 0.0, 44.658518], [2.8635, 2.8635, 28.390216], [2.8635, 2.8635, 36.524367], [2.8635, 2.8635, 44.658518], [2.89037, 5.59379, 26.356678], [2.89037, 5.59379, 34.490829], [2.89037, 5.59379, 42.62498], [5.692718, 2.764177, 26.356678], [5.692718, 2.764177, 34.490829], [5.692718, 2.764177, 42.62498], [2.83663, 0.13321, 22.289602], [2.83663, 0.13321, 30.423753], [2.83663, 0.13321, 38.557904], [2.83663, 0.13321, 46.692055], [0.034282, 2.962823, 30.423753], [0.034282, 2.962823, 38.557904], [0.034282, 2.962823, 46.692055]]}, "structure_after_relaxing_A": {"symbols": ["O", "O", "O", "O", "O", "O", "O", "O", "O", "O", "O", "O", "O", "O", "O", "O", "O", "O", "O", "O", "O", "O", "O", "O", "O", "O", "O", "O", "O", "O", "O", "O", "O", "Hf", "Hf", "Hf", "Hf", "Hf", "Hf", "Hf", "Hf", "Hf", "Hf", "Hf", "Ca", "Ca", "Ca", "Pb", "Pb", "Pb", "Ca", "Ca", "Pb", "Pb", "Pb", "O", "O", "O", "O", "O", "O", "O", "O", "O", "O", "O", "O", "O", "O", "O", "O", "O", "O", "O", "O", "O", "O", "O", "O", "O", "O", "O", "O", "O", "O", "O", "O", "O", "O", "O", "O", "O", "O", "O", "Sn", "Sn", "Sn", "Sn", "Sn", "Sn", "Sn", "Sn", "Sn", "Sn", "Sn", "Sn", "Sn", "Sr", "Sr", "Sr", "Pb", "Pb", "Pb", "Sr", "Sr", "Sr", "Sr", "Pb", "Pb", "Pb"], "cell": [[5.727, 0.0, 0.0], [0.0, 5.727, 0.0], [0.0, 0.0, 48.725593]], "positions": [[1.251738, 1.618104, 48.41873], [1.229906, 1.63272, 7.772751], [1.226248, 1.635502, 15.872739], [4.029849, 1.17041, 8.504706], [4.023709, 1.161222, 16.607517], [1.624773, 4.487515, 48.433106], [1.697151, 4.55659, 7.705914], [1.699106, 4.556663, 15.818282], [4.497094, 4.09428, 8.437869], [4.503643, 4.087775, 16.538799], [0.510602, 0.019492, 2.03194], [0.53761, 0.003711, 10.131638], [0.529892, 0.018312, 18.227632], [2.448685, 3.068724, 2.027962], [2.443192, 3.094659, 10.131638], [2.455615, 3.070823, 18.229776], [1.215386, 1.640205, 4.379618], [1.229906, 1.63272, 12.490524], [1.218623, 1.641875, 20.569064], [4.012234, 1.15114, 3.656751], [4.029849, 1.17041, 11.758569], [4.020453, 1.160646, 19.915536], [1.698233, 4.557092, 4.434465], [1.697151, 4.55659, 12.557362], [1.657678, 4.519655, 20.550024], [4.508961, 4.077348, 3.734357], [4.497094, 4.09428, 11.825406], [4.47448, 4.111418, 19.942088], [5.187564, 5.725263, 6.081184], [5.18939, 5.723289, 14.184293], [3.279222, 2.627408, 6.075537], [3.283808, 2.632341, 14.184293], [3.227052, 2.790801, 22.312788], [0.0075, -0.000121, 0.017866], [0.0, 0.0, 8.10531], [-0.003107, 0.002026, 16.203766], [2.8635, 2.8635, 8.10531], [2.868334, 2.85897, 16.206638], [-0.010106, 0.002444, 4.059193], [0.0, 0.0, 12.157965], [0.014697, -0.005224, 20.244545], [2.864626, 2.857409, 4.050778], [2.8635, 2.8635, 12.157965], [2.857875, 2.853418, 20.254164], [2.891828, 5.509584, 2.006993], [2.904306, 5.513863, 10.131638], [2.898217, 5.504571, 18.243384], [5.674158, 2.763567, 2.004913], [5.669421, 2.742877, 10.131638], [5.682537, 2.757592, 18.248528], [2.820677, 0.211178, 6.074285], [2.822694, 0.213137, 14.184293], [0.055981, 2.984584, 6.075124], [0.057579, 2.984123, 14.184293], [0.064667, 2.952422, 22.340497], [1.286477, 1.57585, 24.025161], [1.27342, 1.589113, 32.147494], [1.273694, 1.588605, 40.283879], [4.102967, 1.238259, 24.61788], [4.091258, 1.231982, 32.702639], [4.092093, 1.232602, 40.837835], [4.033483, 1.204219, 0.341868], [1.62106, 4.473264, 24.072073], [1.635742, 4.495018, 32.211943], [1.635344, 4.494861, 40.341645], [4.444033, 4.145917, 24.657495], [4.45358, 4.137887, 32.767088], [4.453601, 4.138066, 40.899416], [4.418035, 4.154368, 0.330763], [0.381324, 0.05467, 26.368192], [0.369964, 0.068197, 34.490829], [0.374026, 0.058658, 42.625491], [2.491563, 2.911058, 26.370005], [2.495102, 2.903986, 34.490829], [2.492794, 2.913626, 42.625001], [1.276827, 1.585342, 28.708435], [1.27342, 1.589113, 36.834164], [1.278849, 1.588215, 44.966478], [4.096579, 1.233891, 28.149046], [4.091258, 1.231982, 36.279019], [4.094555, 1.237965, 44.385347], [1.635331, 4.491638, 28.651556], [1.635742, 4.495018, 36.769714], [1.631871, 4.487923, 44.921467], [4.452966, 4.138091, 28.090915], [4.45358, 4.137887, 36.214569], [4.452124, 4.138904, 44.349451], [5.359501, 5.699069, 22.31095], [5.355883, 5.660272, 30.427564], [5.357036, 5.658803, 38.557904], [5.361253, 5.708801, 46.683337], [3.233672, 2.820225, 30.427934], [3.231898, 2.823014, 38.557904], [3.255282, 2.786971, 46.696045], [-0.003995, -0.00214, 24.338374], [0.0, 0.0, 32.457291], [0.000503, -0.000178, 40.59147], [2.873967, 2.857267, 24.341335], [2.8635, 2.8635, 32.457291], [2.86274, 2.863884, 40.592278], [2.846746, 2.863107, 0.012834], [0.002854, -0.001726, 28.397416], [0.0, 0.0, 36.524367], [-0.003891, 0.001434, 44.657233], [2.86315, 2.861594, 28.398432], [2.8635, 2.8635, 36.524367], [2.869994, 2.862872, 44.660191], [2.891632, 5.588118, 26.375018], [2.89037, 5.59379, 34.490829], [2.889755, 5.592283, 42.620218], [5.687464, 2.766224, 26.373734], [5.692718, 2.764177, 34.490829], [5.690421, 2.766737, 42.620895], [2.838886, 0.127746, 22.321471], [2.839206, 0.132541, 30.429654], [2.83663, 0.13321, 38.557904], [2.842629, 0.137826, 46.689821], [0.035537, 2.960481, 30.427487], [0.034282, 2.962823, 38.557904], [0.053386, 2.95387, 46.660659]]}}, "run_times": ["r²SCAN relaxation of a strained layer in the DFT code, 4 runs (20 atoms): 50 to 107 s each on 16 vCPUs (AMD EPYC, Intel Xeon).", "r²SCAN bands and permittivity of a strained layer in the DFT code, 2 runs (20 atoms): 91 to 97 s each on 16 vCPUs (AMD EPYC).", "r²SCAN, HSE06, dielectric-dependent hybrid and spin–orbit levels of a strained layer in the DFT code, 2 runs (20 atoms): 206 to 209 s each on 16 vCPUs (AMD EPYC, Intel Xeon).", "r²SCAN relaxation of the superlattice (120 atoms): 312 s on 16 vCPUs (Intel Xeon)."]}